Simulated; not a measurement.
{"formula": "MgInAlS4", "space_group": "I-4", "property": "large polarons", "method": {"name": "r²SCAN, by Fröhlich's model and Feynman's solution of it, from the band masses, the Born charges and the vibrations at Γ", "program": "dft", "known_error": "In our tests on six simple semiconductors and halides, the electrons' coupling lay within 20% of the value that follows from measurements in five (listed by Devreese, arXiv:cond-mat/0004497) and was half of it in CuCl (whose measured phonon we took from memory), and holes, edges of d or f bands and compounds of Pb, Bi or Po weren't tested."}, "notes": ["Spin–orbit coupling is left out. Where an edge is made of the levels of In, other than s levels, it can change that carrier's mass severalfold, and the other values change with the mass.", "Masses are in electron masses, at the polar phonons' energy from each band edge, and α is the Fröhlich coupling. The model leaves out short-range forces, which can trap a carrier whatever its α.", "Here k is in the reciprocal vectors of the cell that is given.", "The remaining notes are on the crystal's structure and ground state.", "The gap in r²SCAN is typically 20 to 30% too narrow, by our tests."], "structure": {"cell": {"a": 5.716, "c": 10.312}, "sites": [["Mg", "2a", 0, 0, 0], ["In", "2b", 0, 0, 0.5], ["Al", "2c", 0, 0.5, 0.25], ["S", "8g", 0.2371, 0.2599, 0.1368]], "relaxed_in": "r²SCAN", "starting_structure": "a calculated one, made by putting other elements into a structure from the Materials Project or the Crystallography Open Database and relaxing it with the learned potential PET-OMat"}, "values": {"electron_frohlich_coupling": 0.962, "electron_polaron_binding_meV": 39, "electron_polaron_mass_m_e": 0.38, "hole_frohlich_coupling": null, "hole_polaron_binding_meV": null, "hole_polaron_mass_m_e": null, "mean_longitudinal_polar_phonon_meV": 40}, "ground_state": {"method": "r²SCAN", "program": "dft", "energy_above_hull_meV_per_atom": 15, "magnetic_order": "none"}, "notes_on_the_results": {"notes": ["ε∞ is 4.47 and ε₀ is 7.42, and 1/ε∞ − 1/ε₀, as a mean over directions, is 0.0890. The longitudinal polar modes that screen most lie between 14 and 60 meV. One mean stands for them only roughly.", "Electrons, at Γ: the conductivity mass is 0.32, and α uses ⟨√m⟩² = 0.32. Summed over the polar modes, α is 0.96, and with a mean phonon of 40 meV the length √(ħ/2mω) is 17.2 Å. The polaron is bound by 39.2 meV, and its mass is 0.38.", "Holes, at a point near k = (0.51, 0.07, 0.03): the conductivity mass is 1.9, and α uses ⟨√m⟩² = 2.1. Summed over the polar modes, α is 2.45, and with a mean phonon of 40 meV the length √(ħ/2mω) is 6.7 Å. The polaron is bound by 102 meV, and its mass is 3.3. With the band's anisotropy, the coupling is taken to add to the polaron's mass as α = 2.70 would in a round band. By direction and band, the masses run from about 1.1 to 3.9 or more, so one mass stands for them only roughly. None of these numbers for the holes counts as a value, since in r²SCAN another valley at the zone-boundary point k = (0.5, 0.5, 0), or a flat stretch of the band, lies within 0.05 eV of their edge, and the model leaves that out."]}, "run_times": {"this_property": ["r²SCAN DFPT Γ-point phonons, permittivity and Born charges with their ground state (7 atoms, 4×4×4 k-mesh, further k-points of its own for the field's response): 17 s on 16 vCPUs (AMD EPYC).", "r²SCAN single point with band energies, 4 runs (7 atoms, 4×4×4 k-mesh): from 6 s (bands at 1 k-point) to 11 s (bands at 49 k-points) on 4 vCPUs (Intel Xeon), summing to 30 s.", "r²SCAN single point with band energies (7 atoms, 4×4×4 k-mesh, bands at 393 k-points): 11 s on 16 vCPUs (Intel Xeon).", "Together these used 9.5 vCPU-minutes."]}}